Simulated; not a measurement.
{"formula": "LaY2ZrN4", "space_group": "P2/m", "property": "electric field gradients and quadrupole couplings", "method": {"name": "r²SCAN", "program": "dft", "known_error": "In our tests on 74 crystals, 83 quadrupole couplings of various elements lay typically 10% from the measured ones, and within 25% four times in five, though small ones can be far off."}, "notes": ["The gradients are for atoms at rest. Vzz is the tensor's principal value of largest size. A coupling is the size of eQVzz/h, for the isotope's tabulated quadrupole moment Q (Stone, IAEA, INDC(NDS)-0833, 2021). A site's number counts its element's sites in the structure's order."], "caution": "Some of these results are doubtful; see the notes after them.", "structure": {"cell": {"a": 5.97, "b": 3.457, "c": 6.071, "beta": 109.26}, "sites": [["La", "1a", 0, 0, 0], ["Y", "1e", 0.5, 0.5, 0], ["Y", "1g", 0.5, 0, 0.5], ["Zr", "1f", 0, 0.5, 0.5], ["N", "2m", 0.2415, 0, 0.7306], ["N", "2n", 0.249, 0.5, 0.2758]], "relaxed_in": "r²SCAN", "starting_structure": "a calculated one from the Alexandria database"}, "values": {"sites": {"La": {"Vzz_1e21_V_per_m2": -11.8, "asymmetry": 0.03, "isotope": "139La", "quadrupole_coupling_size_MHz": 58.5, "highest_NQR_line_MHz": 12.5}, "Y1": {"Vzz_1e21_V_per_m2": 3.39, "asymmetry": 0.88}, "Y2": {"Vzz_1e21_V_per_m2": 2.93, "asymmetry": 0.09}, "Zr": {"Vzz_1e21_V_per_m2": -4.58, "asymmetry": 0.23, "isotope": "91Zr", "quadrupole_coupling_size_MHz": 19.5, "highest_NQR_line_MHz": 5.78}, "N1": {"Vzz_1e21_V_per_m2": -2.16, "asymmetry": 0.0, "Vzz_axis": "along its bonds to La and Y", "isotope": "14N", "quadrupole_coupling_size_MHz": 1.07, "highest_NQR_line_MHz": 0.803}, "N2": {"Vzz_1e21_V_per_m2": 1.97, "asymmetry": 0.03, "Vzz_axis": "along its bonds to Y and Zr", "isotope": "14N", "quadrupole_coupling_size_MHz": 0.974, "highest_NQR_line_MHz": 0.738}}}, "ground_state": {"method": "r²SCAN", "program": "dft", "energy_above_hull_meV_per_atom": 89, "magnetic_order": "none"}, "notes_on_the_results": {"notes": ["By Löwdin's projections, N1's p orbital along the axis of Vzz holds 1.44 electrons, and the two across it 1.40 each on average; N2's p orbital along the axis of Vzz holds 1.38 electrons, and the two across it 1.42 each on average. These counts move charge from anions to cations, so they compare only between sites with like neighbours, and to about 0.03 electron. In our tests an imbalance of under 0.2 electron followed the gradient poorly.", "At La, Y1, Y2 and Zr, a coarser mesh of k-points may change the gradient by up to a quarter, or by 0.04 × 10²¹ V/m² where it is small.", "Where the asymmetry is near 1, Vzz's sign and axis say little."]}, "run_times": {"this_property": ["r²SCAN single point with electric field gradients, 2 runs (8 atoms): 7 s (1,458 k-points) and 17 s (3,192 k-points) on 16 vCPUs (AMD EPYC).", "r²SCAN single point (8 atoms, 686 k-points): 9 s on 16 vCPUs (AMD EPYC).", "Together these used 8.8 vCPU-minutes."]}}